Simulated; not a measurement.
{"formula": "K4U3ZrSe8", "space_group": "R-3m", "property": "relaxed structure and formation energy", "method": {"name": "r²SCAN+rVV10", "program": "dft", "known_error": "On compounds of Pa to Cm in our tests, with or without rVV10, it missed over 50 measured formation enthalpies by 0.07 to 0.08 eV per atom and 147 volumes by 2.2% on average. Its competing phases and elements may have used any of our builds. Put on one zero, their energies agreed within 0.13 meV per atom in nine of ten, but about one magnetic run in fifty ended in another state."}, "notes": ["A learned potential took the relaxation's first steps, and DFT finished it. No distortion of lower symmetry was looked for, except any that an order of spins or orbitals brings, so the crystal may be unstable against one.", "The values with spin–orbit coupling rest on a further run, with no atom moved and the spins started along c. All the others leave it out. With Pa to Cm we haven't tested the coupling's effect on the formation energy against measurement, and it can differ much between functionals and between programs.", "The hull is built from a list of measured and predicted phases of these elements, in the same method. Most of those were relaxed by a learned potential and then loosely by DFT, which in a few left the potential's cell as it was.", "In our tests the cohesive energies of 22 transition metals missed by 0.4 eV per atom on average, and a compound carries its elements' errors in proportion.", "In our tests the cohesive energies of Th to Cm missed by up to 1 eV per atom.", "The states at the Fermi level are averaged over about 0.1 eV.", "A label such as K1 counts that element's sites, in the structure's order.", "The formation energy is relative to bcc K, α-U, ω-Zr (lower in r²SCAN+rVV10 than its usual form) and trigonal Se.", "Our list of phases has no other structure of this formula, so none was compared.", "A partly filled 5f shell has several states in r²SCAN, and a calculation can end in one that is up to 0.1 eV per atom above the lowest, with another gap and another ranking of the magnetic orders. In our tests, r²SCAN's volumes for metals with moments on uranium ran from 4% too small to 7% too large.", "The moments on uranium are the spins alone, without the orbital moment, which opposes the spin and is usually as large or larger. The real moments on uranium, and their order, may be quite different, and in many such metals they vanish.", "Uranium has no stable isotope, so this crystal is radioactive.", "DFT can miss strong correlation in the 5f bands of uranium, so the real states at the Fermi level may be quite different.", "r²SCAN+rVV10 can give a metal moments that are too large, or that the real one lacks, and can choose the wrong order."], "caution": "Some of these results are doubtful; see the notes after them.", "values": {"formation_energy_eV_per_atom": -1.601, "energy_above_hull_meV_per_atom": 19, "cohesive_energy_eV_per_atom": 4.68, "band_gap_eV": 0.0, "states_at_fermi_level_per_eV_per_atom": 0.33, "unenhanced_sommerfeld_coefficient_mJ_per_K2_per_mol_of_atoms": 0.77, "density_g_per_cm3": 5.74, "volume_Å3_per_atom": 28.79, "magnetic_order": "antiferromagnetic", "kind_of_order_is_decided_in_this_method": false, "net_moment_μB_per_formula_unit": 0.0, "formation_energy_with_spin_orbit_eV_per_atom": -1.585, "band_gap_with_spin_orbit_eV": 0.0, "states_at_fermi_level_with_spin_orbit_per_eV_per_atom": 0.35, "dimensions_of_bonding": 3, "is_polar": false, "nearest_neighbours_Å": {"Zr–Se": 2.81, "U–Se": 2.93, "K–Se": 3.23}, "neighbours": {"K1": "6 Se at 3.35 Å [KSe₆ octahedron, angles 81 to 99°]", "K2": "6 Se (2 at 3.23 and 4 at 3.24 Å) [KSe₆ octahedron, angles 76 to 104°]", "U": "6 Se (2 at 2.93 and 4 at 2.94 Å) [USe₆ octahedron, angles 84 to 96°]", "Zr": "6 Se at 2.81 Å [ZrSe₆ octahedron]", "Se1": "3 U at 2.93 Å and 3 K at 3.23 Å", "Se2": "1 Zr at 2.81 Å, 2 U at 2.94 Å and 3 K (2 at 3.24 and 1 at 3.35 Å)"}, "lowest_mixture_of_other_formulas": [{"formula": "KUSe2", "space_group": "R-3m", "share_of_atoms": 0.75, "formation_energy_eV_per_atom": -1.63, "structure_is_from": "Alexandria"}, {"formula": "K2ZrSe3", "space_group": "C2/m", "share_of_atoms": 0.188, "formation_energy_eV_per_atom": -1.59, "structure_is_by_analogy": true}, {"formula": "ZrSe", "space_group": "P-6m2", "share_of_atoms": 0.062, "formation_energy_eV_per_atom": -1.592, "structure_is_from": "the Materials Project"}], "energy_above_that_mixture_meV_per_atom": 19}, "structure": {"cell": {"a": 8.355, "c": 22.857}, "sites": [["K", "3a", 0, 0, 0], ["K", "9e", 0.5, 0, 0], ["U", "9d", 0.5, 0, 0.5], ["Zr", "3b", 0, 0, 0.5], ["Se", "6c", 0, 0, 0.2392], ["Se", "18h", 0.1595, 0.8405, 0.5698]], "relaxed_in": "r²SCAN+rVV10", "before_relaxation": {"source": "a calculated one from the Alexandria database", "space_group": "R-3m", "cell": {"a": 8.265, "c": 23.393}, "sites": [["K", "3a", 0, 0, 0], ["K", "9e", 0.5, 0, 0], ["U", "9d", 0.5, 0, 0.5], ["Zr", "3b", 0, 0, 0.5], ["Se", "6c", 0, 0, 0.2375], ["Se", "18h", 0.1613, 0.8387, 0.5689]]}}, "notes_on_the_results": {"notes": ["Through its 6 Se, U shares edges with 4 U and 2 Zr. Through its 6 Se, Zr shares edges with 6 U. That count leaves out K.", "The magnetic order is undecided, since the lowest states are too close to rank with confidence.", "The Zr ions lie on a symmetry axis and, by a rough count from the net moment, may have their d level partly filled, and no run started from a Jahn–Teller distortion that alternates from ion to ion. So r²SCAN+rVV10 could have missed a gap that needs such a distortion, or an order of the orbitals or charges."]}, "run_times": {"relaxation_and_ground_state": ["The learned potential PET-OMat, first guess at the structure, which DFT may not use (16 atoms): 11 s on 4 vCPUs (AMD EPYC).", "r²SCAN+rVV10 single point (16 atoms, 25 k-points, spin-polarised): 2.9 min on 4 vCPUs (Intel Xeon).", "r²SCAN+rVV10 single point, 11 runs (spin-polarised, light settings): from 2.1 min (16 atoms, 128 k-points) to 19 min (16 atoms, 100 k-points) on 16 vCPUs (Intel Xeon), summing to 1.8 h.", "r²SCAN+rVV10 single point, 4 runs (spin-polarised): from 9.0 min (16 atoms, 8×8×8 k-mesh) to 1.8 h (64 atoms, 64 k-points, light settings) on 32 vCPUs (Intel Xeon), summing to 3.0 h.", "r²SCAN+rVV10 relaxation, 2 runs (16 atoms, spin-polarised): 9.3 min (108 k-points, 6 steps) and 17 min (448 k-points, 4 steps) on 16 vCPUs (Intel Xeon).", "r²SCAN+rVV10 relaxation, 2 runs (spin-polarised): 36 min (16 atoms, 8×8×8 k-mesh, 5 steps) and 69 min (32 atoms, 256 k-points, 4 steps) on 32 vCPUs (Intel Xeon).", "r²SCAN+rVV10 single point (16 atoms, 100 k-points, light settings): 28 s on 4 vCPUs (Intel Xeon).", "r²SCAN+rVV10 single point, with its SCF unconverged, 2 runs (spin-polarised): 10 min (16 atoms, 8×8×8 k-mesh) and 68 min (64 atoms, 64 k-points, light settings) on 16 vCPUs (Intel Xeon).", "r²SCAN+rVV10 relaxation, with its SCF unconverged, 2 runs (spin-polarised): 7.5 min (16 atoms, 8×8×8 k-mesh) and 26 min (32 atoms, 256 k-points) on 16 vCPUs (Intel Xeon).", "r²SCAN+rVV10 single point with band energies, with its SCF unconverged, 2 runs (32 atoms, 256 k-points, bands at 35 k-points, spin-polarised): 32 to 45 min each on 16 vCPUs (Intel Xeon).", "r²SCAN+rVV10 single point with band energies (32 atoms, 256 k-points, bands at 35 k-points, spin-polarised): 26 min on 32 vCPUs (Intel Xeon).", "r²SCAN+rVV10 single point with density of states (32 atoms, 25 k-points, 200-point k-mesh for the density of states, spin-polarised): 15 min on 16 vCPUs (Intel Xeon).", "r²SCAN+rVV10+SOC single point with density of states (32 atoms, 25 k-points, 200-point k-mesh for the density of states): 45 min on 32 vCPUs (Intel Xeon).", "Together these used 281 vCPU-hours."]}}